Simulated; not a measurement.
{"formula": "V3O2F5", "space_group": "Immm", "property": "lattice thermal conductivity", "of": {"temperature_K": 300}, "method": {"name": "the phonons' Boltzmann equation with three-phonon, four-phonon and isotope scattering but none by spins, and wave-like tunnelling between branches, on forces from r²SCAN+U", "program": "The DFT code, phono3py 4.13 and FourPhonon 1.3, with our own scripts for the force constants", "known_error": "In our test of r²SCAN near 300 K on 44 crystals that are bonded in three dimensions, it lay typically 13% above single crystals' measured values and 50% above polycrystals', and one in ten was off by a factor of 2. None of those was a metal or a magnet, or held hydrogen."}, "notes": ["The crystal is taken as perfectly ordered, and any mixing of its elements on one kind of site, as in a solid solution, would usually lower the conductivity, and greatly if their masses differ widely.", "The conductivity is a mean over directions, for the perfect lattice as it is at 0 K, whether or not that survives to this temperature.", "The force constants were fitted to the forces in 36 randomly displaced supercells, with Born charges found by perturbation theory with PBEsol+U, on the crystal as relaxed in that, with a U of 2.4 eV on V.", "The forces are those of the antiferromagnetic state that was calculated, at 0 K. Heat that the spins carry is left out, and so is their scattering of phonons. That scattering would lower the lattice's part, above all where the spins are disordered. In our test at 300 K, MnF₂, MnO and MnTe, and NiO and Fe₂O₃ with a U, came out at 0.7 to 1.4 times their measured conductivities, but Cr₂O₃ at 3.4 times.", "The strongest bonds set the cubic forces' share, which says little of a loosely held atom.", "The carriers' medians are weighted by the heat that each mode carries, and that of the free path needn't be the product of the other two. These medians follow whichever modes still carry the heat, so more scattering can raise them.", "The carriers' speed along a direction is only its part that way, and the figures that name no direction are of the mean.", "Branches are counted from the lowest at each wavevector.", "The phonons' mesh has 378 wavevectors, and a listed mode's share of the heat is that of all its equivalent wavevectors together. The modes nearest Γ also stand for the longer waves that the mesh misses, so their shares, and those of the lowest frequencies, depend on the mesh.", "Tunnelling between branches is in the conductivity, and is left out of the shares of the heat and of the medians.", "An element's sites are numbered in the order in which the structure lists them.", "The heat capacity and the diffusivity too are the vibrations' alone.", "Wavevectors q are in the reciprocal axes of the conventional cell.", "The remaining notes are on the crystal's structure and ground state.", "In our tests on five chlorides and bromides, the gap in r²SCAN with a U was up to 1.5 eV too narrow. We have tested no fluoride, whose gap may be several eV too narrow.", "r²SCAN+U can choose the wrong magnetic order, or give one to a crystal that really has none."], "caution": "Some of these results are doubtful; see the notes after them.", "values": {"conductivity_W_per_m_K": 9.9, "conductivity_by_axis_W_per_m_K": {"a": 14, "b": 11, "c": 4.9}, "isotopically_pure_conductivity_W_per_m_K": 9.9, "conductivity_in_100_nm_grains_W_per_m_K": 5.5, "conductivity_by_axis_within_one_100_nm_grain_W_per_m_K": {"a": 7.5, "b": 6.3, "c": 2.5}, "frequency_below_which_heat_is_carried_in_100_nm_grains_cm-1": {"50%": 70, "90%": 250}, "percent_of_heat_by_the_lowest_three_branches_in_100_nm_grains": 61, "lattice_thermal_diffusivity_mm2_per_s": 4.8, "isochoric_heat_capacity_MJ_per_m3_K": 2.06, "heat_carriers": {"median_free_path_nm": 100, "median_speed_km_per_s": 3.1, "median_lifetime_ps": 27, "percent_of_heat_capacity_that_carries_half_the_heat": 0.86}, "heat_carriers_along_the_best_direction": {"median_speed_km_per_s": 2.8, "median_lifetime_ps": 27, "percent_of_heat_capacity_that_carries_half_the_heat": 0.54}, "heat_carriers_along_the_worst_direction": {"median_speed_km_per_s": 2.2, "median_lifetime_ps": 38, "percent_of_heat_capacity_that_carries_half_the_heat": 0.21}, "frequency_below_which_heat_is_carried_cm-1": {"50%": 49, "90%": 164}, "percent_of_heat_by_frequency_cm-1": {"0 to 50": 51, "50 to 100": 30, "100 to 150": 8, "150 to 200": 3, "200 to 250": 2, "250 to 300": 1, "over 300": 4}, "percent_of_heat_by_branch": {"1": 30, "2": 28, "3": 20, "4": 2, "5": 3, "6": 2, "7 to 60": 16}, "modes_that_carry_the_most_heat": [{"branch": 1, "at": "q = (1/9, 0, 1/3)", "equivalent_wavevectors": 4, "frequency_cm-1": 24, "speed_km_per_s": 3.1, "lifetime_ps": 120, "percent_of_heat": 3.0}, {"branch": 3, "at": "q = (1/9, 0, 0)", "equivalent_wavevectors": 2, "frequency_cm-1": 36, "speed_km_per_s": 5.8, "lifetime_ps": 76, "percent_of_heat": 2.8}, {"branch": 3, "at": "q = (1/9, 1/7, 1/3)", "equivalent_wavevectors": 8, "frequency_cm-1": 60, "speed_km_per_s": 5.3, "lifetime_ps": 22, "percent_of_heat": 2.6}, {"branch": 1, "at": "q = (0, 1/7, 1/3)", "equivalent_wavevectors": 4, "frequency_cm-1": 26, "speed_km_per_s": 3.3, "lifetime_ps": 92, "percent_of_heat": 2.5}, {"branch": 2, "at": "q = (1/9, 1/7, 1/3)", "equivalent_wavevectors": 8, "frequency_cm-1": 40, "speed_km_per_s": 3.9, "lifetime_ps": 36, "percent_of_heat": 2.4}, {"branch": 2, "at": "q = (1/9, 0, 0)", "equivalent_wavevectors": 2, "frequency_cm-1": 21, "speed_km_per_s": 3.5, "lifetime_ps": 170, "percent_of_heat": 2.2}, {"branch": 3, "at": "q = (1/9, 1/7, 0)", "equivalent_wavevectors": 4, "frequency_cm-1": 53, "speed_km_per_s": 5.7, "lifetime_ps": 30, "percent_of_heat": 2.1}, {"branch": 2, "at": "q = (0, 1/7, 0)", "equivalent_wavevectors": 2, "frequency_cm-1": 23, "speed_km_per_s": 3.5, "lifetime_ps": 130, "percent_of_heat": 2.0}], "heat_capacity_weighted_anharmonic_linewidth_percent_of_frequency": 1.6, "cubic_forces_at_classical_thermal_displacements_percent_of_harmonic": 17, "four_phonon_percent_of_heat_carrying_phonons_scattering": 11, "tunnelling_percent_of_conductivity": 3}, "structure": {"cell": {"a": 6.278, "b": 7.371, "c": 13.608}, "sites": [["V", "4i", 0, 0, 0.1155], ["V", "8k", 0.25, 0.25, 0.25], ["O", "8m", 0.2249, 0, 0.2088], ["F", "4e", 0.1931, 0, 0], ["F", "8l", 0, 0.219, 0.3338], ["F", "8l", 0, 0.2775, 0.149]], "relaxed_in": "r²SCAN+U (U = 1 eV on V)", "starting_structure": "a calculated one from the Alexandria database"}, "ground_state": {"method": "r²SCAN+U", "program": "dft", "energy_above_hull_meV_per_atom": 115, "magnetic_order": "antiferromagnetic", "kind_of_order_is_decided_in_this_method": false}, "notes_on_the_results": {"notes": ["The conductivity would be 15% higher without four-phonon scattering, and 1% lower in the relaxation-time approximation.", "Our own correction for the longest sound waves, which phono3py's mesh samples poorly, gives 13% of the conductivity.", "The grains' walls are taken to scatter every phonon. The conductivity in grains includes 0.34 W/(m K) of tunnelling, which was calculated again with the walls' scattering added to the modes' widths. The values by axis within one grain include tunnelling.", "Tunnelling isn't calculated again for the mean values without four-phonon scattering and with one isotope of each element, but is held at 0.33 W/(m K).", "By the fitted force constants, the lowest optical mode at Γ is 74 cm⁻¹, with 52% of its kinetic energy on F (20% on F2 and 18% on F3) and 48% on V (42% on V2); and the lowest mode of the waves that double the cell, at the zone-boundary point q = (0, 0, 1), is 19 cm⁻¹, moving the atoms mostly along a, with 55% of its kinetic energy on V (40% on V2 and 15% on V1), 32% on F (17% on F2 and 13% on F3) and 13% on O. Under 40 cm⁻¹ the fit can be off by tens of cm⁻¹, and can hide a weak instability. A mode can be low because its atoms are heavy, so these shares needn't show which atom is held most loosely.", "In its harmonic spectrum, by frozen waves, a mode at Γ or on the zone's boundary is too soft, beside the calculation's noise, to be sure of its frequency or that it's real.", "The remaining notes are on the crystal's structure and ground state.", "The magnetic order is undecided, since the lowest states are too close to rank with confidence.", "The gap depends on the order: in r²SCAN+U and on the same k-points, another state, with a net moment of 6.0 μB per formula unit, has a gap that is 0.14 eV narrower."]}, "run_times": {"this_property": ["Drawing of randomly displaced supercells: 3 s on 4 vCPUs (Intel Xeon).", "r²SCAN+U single point, 40 runs (spin-polarised): from 60 s (160 atoms, 2 k-points) to 18 min (200 atoms, 6 k-points) on 16 vCPUs, summing to 3.7 h.", "PBEsol+U single point, 2 runs (40 atoms, 18 k-points, spin-polarised): 28 to 34 s each on 4 vCPUs (Intel Xeon).", "PBEsol+U single point (40 atoms, 64 k-points, spin-polarised): 18 s on 16 vCPUs (AMD EPYC).", "PBEsol+U search for the lowest filling of the orbitals (40 atoms, 4 k-points, spin-polarised, light settings): 3.5 min on 4 vCPUs (Intel Xeon).", "PBEsol+U relaxation (40 atoms, 36 k-points, spin-polarised, 4 steps): 13 s on 16 vCPUs (AMD EPYC).", "PBEsol+U single point with band energies, 2 runs (40 atoms, 64 k-points, spin-polarised): 46 s (bands at 73 k-points) and 46 s (bands at 19 k-points) on 16 vCPUs.", "PBEsol+U DFPT permittivity and Born charges with their ground state (40 atoms, 48 k-points, further k-points of its own for the field's response, spin-polarised): 1.8 min on 16 vCPUs (AMD EPYC).", "phono3py and FourPhonon, phonon Boltzmann transport with three-phonon scattering and randomly sampled four-phonon processes, after a fit of force constants to given forces (20 atoms, 378 three-phonon q-points): 3.6 min on 16 vCPUs (AMD EPYC).", "Together these used 61 vCPU-hours."]}}